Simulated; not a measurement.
{"formula": "Mo3NiRh4", "space_group": "I4/mmm", "property": "plasma frequency and Fermi velocity", "method": {"name": "r²SCAN", "program": "The DFT code and BoltzTraP2 26.3.1", "known_error": "In our tests on 28 metals, its plasma frequencies missed the measured ones by 13% in the median and were mostly too high, most of all in the magnets Fe and FeSn, at 1.7 and 2.6 times the measured."}, "notes": ["BoltzTraP2 interpolated the bands from 1066 irreducible k-points. The sums over the Fermi surface are at 300 K, without spin–orbit coupling. The plasma frequency is Drude's, unscreened. All electrons are taken to have one mean free path λ, which isn't calculated. Correlations that make electrons heavier are left out."], "structure": {"cell": {"a": 3.832, "c": 15.154}, "sites": [["Mo", "2a", 0, 0, 0], ["Mo", "4e", 0, 0, 0.2538], ["Ni", "2b", 0, 0, 0.5], ["Rh", "8g", 0, 0.5, 0.1206]], "relaxed_in": "r²SCAN", "starting_structure": "a calculated one from the Alexandria database"}, "values": {"plasma_frequency_eV": 4.43, "rms_fermi_velocity_1e5_m_per_s": 3.86, "resistivity_times_mean_free_path_1e-16_ohm_m2": 11.0, "lowest_plasma_frequency_eV": 3.03, "highest_plasma_frequency_eV": 4.99, "resistivity_times_mean_free_path_along_best_axis_1e-16_ohm_m2": 8.87, "resistivity_times_mean_free_path_along_worst_axis_1e-16_ohm_m2": 20.9}, "ground_state": {"method": "r²SCAN", "program": "dft", "energy_above_hull_meV_per_atom": 45, "magnetic_order": "none"}, "notes_on_the_results": {"notes": ["The plasma frequency is 4.99 eV in the ab plane and 3.03 along c, with a root mean square of 4.43. On their own k-mesh, these sums have 0.70 states per eV and atom at the Fermi level.", "The resistivity times λ is 8.87 × 10⁻¹⁶ Ω m² in the ab plane and 20.9 along c, with a harmonic mean of 11.0."]}, "run_times": {"this_property": ["r²SCAN single point with band energies, 2 runs (8 atoms, 400 k-points): 21 s (bands at 72 k-points) and 30 s (bands at 161 k-points) on 4 vCPUs (Intel Xeon).", "r²SCAN single point with band energies, 5 runs (8 atoms, 400 k-points): from 12 s to 20 s (both of those: bands at 320 k-points) on 16 vCPUs (Intel Xeon), summing to 76 s.", "BoltzTraP2, band interpolation and Boltzmann transport, 4 runs (8 atoms): from 6 s (9 bands, 72 irreducible k-points) to 16 s (10 bands, 1,066 irreducible k-points) on 4 vCPUs (AMD EPYC), summing to 37 s.", "Together these used 26 vCPU-minutes."]}}